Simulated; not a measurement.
{"formula": "Ag4ICl8", "space_group": "C2/m", "property": "Bader charges", "method": {"name": "r²SCAN+rVV10, with Bader's analysis of the density", "program": "our DFT code", "known_error": "In our tests on over 100 crystals, our DFT code's and VASP's mean charges of an element differed by 0.01 e in the median, and by about 0.3 e at most, in perchlorates, where our DFT code's match a calculation with all the electrons."}, "notes": ["Sites are numbered by element in the order of the structure's list, and are given only where an element's atoms differ by 0.05 e or more.", "A Bader charge is not an oxidation state: in a salt it's usually smaller, and in an alloy it also counts how the atoms share the space.", "Our own script averages the atoms' charges, and gives any maximum of the density on a bond between two like atoms of a non-metal or metalloid to those atoms.", "Electrons between the atoms, as in an electride, count as an atom's unless the density has a maximum there.", "The values leave out spin–orbit coupling.", "The remaining notes are on the crystal's structure and ground state.", "Without a U, r²SCAN+rVV10 can turn an insulating oxide or halide with moments into a metal.", "r²SCAN+rVV10 can give a metal moments that are too large, or that the real one lacks, and can choose the wrong order."], "caution": "The crystal's structure or ground state is in some doubt; see the notes after the results.", "values": {"mean_charges_e": {"Ag": 0.68, "I": 1.07, "Cl": -0.48}, "charges_of_unlike_sites_e": {"Ag1": 0.62, "Ag2": 0.66, "Ag3": 0.73}, "mean_basin_volumes_Å3": {"Ag": 18.4, "I": 28.5, "Cl": 28.2}}, "structure": {"cell": {"a": 13.728, "b": 7.288, "c": 7.94, "beta": 118.27}, "sites": [["Ag", "2a", 0, 0, 0], ["Ag", "2b", 0, 0.5, 0], ["Ag", "4e", 0.25, 0.25, 0], ["I", "2c", 0, 0, 0.5], ["Cl", "4i", 0.2142, 0, 0.184], ["Cl", "4i", 0.2997, 0, 0.8197], ["Cl", "8j", 0.0073, 0.2503, 0.7314]], "relaxed_in": "r²SCAN+rVV10", "starting_structure": "a calculated one from the Alexandria database"}, "ground_state": {"method": "r²SCAN+rVV10", "program": "our DFT code", "energy_above_hull_meV_per_atom": 51, "magnetic_order": "antiferromagnetic", "kind_of_order_is_decided_in_this_method": false}, "notes_on_the_results": {"notes": ["The basins leave out 6% of the cell, where the density is under 0.001 electrons per bohr³.", "The remaining notes are on the crystal's structure and ground state.", "The magnetic order is undecided, since the lowest states are too close to rank with confidence.", "The ground state's Fermi level lies about 0.2 eV below a gap of about 0.8 eV, with 2 holes between them for every 26 atoms."]}, "run_times": {"this_property": ["Our DFT code, r²SCAN+rVV10 single point with Bader charges (26 atoms, 144 k-points, spin-polarised): 2.8 min on 16 vCPUs (Intel Xeon)."]}}